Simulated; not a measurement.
{"film": "Mo", "face": "Mo(111)", "precursor": "MoOCl4", "co_reactants": ["Al(CH3)3"], "about": "A calculated cycle of thermal atomic layer deposition (ALD), in growth on one face of the film itself, so it says nothing of nucleation on another material. Its values are calculated, and use a measurement only where they say so. The precursor and the process may never have been tried, and volatility wasn't calculated. * marks an adsorbed species, (g) a gas and (s) a solid. Formulas show which atoms are joined, and no multiple bonds.", "caveat": "In rev-vdW-DF2's tests of this slab with Cl, CO and an adatom, a finer k-mesh than the energies' moved an energy of adsorption by up to 0.03 eV (1.5%), a wider cell (where the site was the same) by 0.010 eV (0.6%), and more held layers by 0.06 eV (3.7%), where the percentages are of those energies' mean size.", "series": ["Thermal ALD on Mo(111) with Al(CH3)3, in which the metal's precursor changes", "Thermal ALD on Mo(111) from MoOCl4, in which the co-reactant changes", "Thermal ALD from MoOCl4 and Al(CH3)3, in which the film or its face changes"], "conditions": "MoOCl4 at 10 Pa for 2 s, then Al(CH3)3 at 100 Pa for 10 s, each followed by 5 s in vacuum. Single Al(CH3)3 units are in equilibrium with larger molecules, which are taken to land as such units with no barrier.", "method": {"slab": "The slab was cut from the crystal at rev-vdW-DF2's lattice (a = 3.149 Å), and is 9.7 Å thick, with its lowest 50% of atoms held. In rev-vdW-DF2 its surface energy is 8% above that of the lowest face that was tried, (110).", "dft": "Plane-wave PAW DFT in our DFT code. Each adsorbed fragment and each step was calculated alone on a slab about 11 to 14 Å wide. Learned potentials proposed poses and paths, and rev-vdW-DF2 gave the structures and the adsorbates' harmonic vibrations. r²SCAN+rVV10, optB88-vdW and RPBE are single points on those. optB88-vdW is close kin to rev-vdW-DF2, so their agreement shows little. RPBE has no dispersion, and can leave a molecule unbound on those structures, which acts as a false barrier to its landing, so its kinetics means little for bulky precursors.", "network": "The steps were listed by rule: the loss of each ligand, the scissions of small fragments, chosen transfers of H and of ligands, and the ways to volatile products. A step outside that list may be faster. A metal complex or silane that any of our cycles doses is taken only in the pose in which it lands, even where a step makes it on the face. Some have a form that is lower by 0.2 to about 2 eV, so such a step can be far too slow. No step here joins C* to C2*, which can matter. The co-reactant by itself runs on all this cycle's steps, which depend on the precursor's ligands, so its own deposit, and whether growth counts as self-limited, can differ greatly between cycles on one face.", "rates": "Harmonic transition-state theory, on the adsorbates' own modes less a saddle's lowest, with those under 50 cm⁻¹ raised to that, and ideal gases with their full entropy. There's no tunnelling, and equivalent paths count once. Diffusion and a molecule's landing in its adsorbed state are assumed to have no barrier. An atom joins or leaves a solid, with no barrier, as a bare adatom. On a flat face a lone one usually lies well above the solid, so the last ligand may leave more easily at a real step or island. A metal atom can also do so with one of the face's O, as at a kink, and in a further run with one halogen. Either can give etching, which may or may not be real. Where DFT's layers of a compound film's own elements, or of Al or Zn, gather into islands, atoms also pass straight between those and the solids, which can speed etching as well as growth, though a step's values are a lone adatom's. Other atoms first have to leave theirs.", "simulation": "Our own mean-field rate equations, with 15 sites a nm² and nothing fitted to measurements, ran from the clean face for up to 100 cycles. Residues can go on building up for thousands, so even a growth that isn't marked as still changing may later fall, or stop. By-products never return, one with a metal, Si or B but no C or H leaves no faster than its vapour pressure in that functional allows (where it isn't also a reactant, and the calculated solids and 100 Pa of O2 can make it up; RPBE's is often many powers of ten above the others', and can give false etching), and the face keeps its structure. In a cycle, residues stay on top and block the face, and a solid that their chemical potentials favour is only noted. The precursor was also run by itself, on the steps that all its cycles on this face share, and once more with its metal's carbides, nitrides, oxides and phosphides free to grow and one atomic layer of the film within reach. Any carbon of its own can also become graphite, with no barrier, in a third such run, and in no other. In those three its own O, and its N except on a nitride, are crowded as its other fragments are. No other solid has a surface of its own, so the model can miss the growth of an oxide that ends a real window. The cycles ended sooner only where they repeated exactly, or were very slow to integrate. Any others are marked as still changing if their deposit varied by over 5% plus 0.005 atoms a nm² in the last 30, unless they swing. A swing's mean can depend on the time steps. Bare foreign adatoms that are under 1e-20 a site name no solid, unless the face also holds islands of them, or bare carbon chains.", "crowding": "A fragment's binding weakens as in DFT's layers of it, or of one with the same two or more atoms other than H, and steeply beyond the densest, which a small cell can make too sharp for a large ligand. Any other, and NH3, is raised by the layer's spreading pressure times its van der Waals footprint, and if it's volatile by at most its binding. Any attraction in DFT's layers is left out, unless single atoms gather into islands. A gas with a calculated vapour pressure counts as volatile above 1e-4 Pa, a sharp switch that can itself start or stop the growth. Only this cycle's own layers lend their curves, so another cycle on this face may crowd the same fragment differently. A molecule that may lie on top of the layer takes almost no room, so one that evaporates slowly can pile up past a layer. A metal complex's saddle is raised as its reactants are, and any other by the mean of its two sides. There are no hydrogen bonds between unlike species, so NH3 and H2O are hindered too much. In 5678 of our rev-vdW-DF2 calculations of a fragment or a saddle in a layer of another, made after this rule was chosen, the mean rise was 0.52 eV, and 0.80 eV by this rule, whose mean error was 0.50 eV (77% of the rises' mean size). 40% of those layers were of O, CO, Cl or F, and 75% on pure metals. A full layer can jam, since a step's products need their whole size in it, which can give a false lack of growth. Growth can be very sensitive to those sizes: making one residue 7% smaller cut one cycle's a hundredfold, and giving fragments that differ only in H their own sizes, in place of one, moved some onsets by over 200 K, in several functionals alike. The model also assumes that H crowds only H, that bare metal atoms crowd only each other, that a co-reactant's own O, N, halogen, Si, B, Al or Zn species crowd only each other (but for O beside a halide or oxide precursor), and that all the rest crowd each other. In DFT's layers those groups do crowd each other. The assumption stands in for a real layer's defects and for reactions on top of it, so the groups' amounts can add up to more than a real face holds. One further run has a single group. MoO and MoOH take MoO2's curve, scaled by their footprints."}, "checks_against_measurements": ["This model missed our pass mark against published processes (70% of each outcome right, and temperatures within 50 K, better than guessing their median and 75% in order). So did an earlier version, whose cases guided its changes. It ran at its own doses, on flat faces, and is fitted to no case, but wasn't built blind to any. Growth counted, self-limited or not, at any temperature that the paper tried, unless one foreign solid stayed favoured. The figures are rev-vdW-DF2's. Its new cases are too few for a pass. Of 6 processes that grew the metal, it grew it in 3, but all of those are just old cases with one more dose. In 6 that grew an oxide or a nitride, it grew no metal, but nothing else either. For 7 precursors, its temperatures of decomposition were a mean 219 K from the published ones (42% of the absolute temperature; +162 K with its sign), or 120 K (23%; +40 K) if their carbon can become graphite, against 85 K for guessing their median. Many of the published ones are only upper bounds, and one is disputed. On the old cases, which are no test of the changes, it grew the metal in 19 of the 24 that did (RPBE in 4, and rev-vdW-DF2 in 2 if every adsorbate crowds every other), and wrongly in 3 of the 11 that didn't. It was off by 78 K (16%; +58 K) in 18 lowest reported temperatures of growth, against 47 K for guessing, and by 267 K (50%; +255 K) in 8 of decomposition, or 126 K (24%; +37 K) with graphite, against 86 K. Temperatures outside 50 to 650 °C count as those ends, and without graphite 9 of the 15 precursors didn't decompose below 650 °C. Most of the processes that grew the metal burn the ligands of Ru, Rh or Ir, and none confirms the model's growth from a chloride, or of a silicide or an aluminide.", "The model also missed our pass mark on published processes for Co, Cu, Ni, Pt, W and four nitrides, with no silicide or aluminide among them. They were listed beforehand, but the model was then changed after runs on closely related cycles, and a few weren't calculated. In rev-vdW-DF2 it grew the metal in 13 of 15 that did (7 if every adsorbate crowds every other, and 4 in RPBE), though two of those were only a Cu precursor's own decomposition. The count stayed at 13 until more of nitrogen's steps were added, which made it 14, but that came after these results had been seen, so the gain is no test. It grew the metal in just 2 of 12 more that had been set aside as poorer tests. It grew a conducting nitride in 2 of 10 that did, and only from 450 °C. Of 28 that gave an oxide, another nitride or nothing, it wrongly grew the conductor in 11 (4 with that crowding), and nothing in 14. With O₂ or O₃ as the only co-reactant, all 12 processes of Co, Cu, Ni and W really gave oxides, but it gave the metal in 7. It was off by a mean 122 K (23% of the absolute temperature; +89 K with its sign) in 11 lowest reported temperatures of growth, most of all on the nitrides, against 79 K for guessing their median. In 11 temperatures of decomposition, many only bounds and none on Cu or Ni, it was off by 264 K (51%; +264 K), or 135 K (26%; +84 K) with graphite, against 66 K. Those figures count as 650 °C the 2 that didn't grow below that, and the 7 that didn't decompose (1 with graphite).", "Against the tabulated enthalpies of 26 whole reactions of 12 precursors (halides, carbonyls and RuO₄), for each molecule of precursor, the mean absolute error was 1.57 eV (47% of the mean size) in rev-vdW-DF2, 1.59 (47%) in r²SCAN+rVV10, 1.94 (57%) in optB88-vdW and 1.76 (52%) in RPBE. Every one was too far uphill in every method, so the methods' spread doesn't show this error. VASP repeated three of them in all but RPBE, and was a further 0.05 to 0.36 eV uphill (2% to 13% of the error). In rev-vdW-DF2, 93 differences between them of over 0.3 eV (5.1 on average) were 15% off, and 95% had the right sign. So rev-vdW-DF2 missed our pass mark (0.5 eV and 15%). For 3 that burn two precursors' ligands, the mean absolute error was 5.53 eV (8.9% of the mean size) in rev-vdW-DF2, 4.46 (7.1%) in r²SCAN+rVV10, 5.67 (9.1%) in optB88-vdW and 4.88 (7.8%) in RPBE. So rev-vdW-DF2 missed our pass mark (the same).", "Against 15 barriers of small molecules on Ru, Rh, Ir and NiAl, derived from measurements (three are those of functionals that match molecular beams, one of them RPBE), the mean absolute error was 0.41 eV (46% of the mean size) in rev-vdW-DF2, 0.50 (55%) in r²SCAN+rVV10, 0.35 (39%) in optB88-vdW and 0.16 (18%) in RPBE. On average rev-vdW-DF2 put the 7 from the gas 0.56 eV (77%) too low, the 5 splittings on the surface 0.29 eV (31%) too low and the 3 recombinations 0.28 eV (22%) too high. In rev-vdW-DF2, 29 differences between them of over 0.2 eV (0.87 on average) were 58% off, and 86% had the right sign. So rev-vdW-DF2 missed our pass mark (0.2 eV and 25%, with differences under 50% off and 85% right in sign). RPBE met it. Trends between faces are barely tested. No measured case had a halogen, a precursor or a large ligand, or was on Mo or a silicide.", "Against 9 binding energies of H, O and small molecules on Ru, Rh and Ir, derived from measurements, the mean absolute error was 0.33 eV (29% of the mean size) in rev-vdW-DF2, 0.49 (43%) in r²SCAN+rVV10, 0.33 (29%) in optB88-vdW and 0.29 (25%) in RPBE. In rev-vdW-DF2, all of them were too strong. RPBE's error is mostly that of NH₃ and two alkanes, which it binds too weakly or not at all. In rev-vdW-DF2, 7 differences between them of over 0.2 eV (0.61 on average) were 25% off, and 100% had the right sign. So rev-vdW-DF2 missed our pass mark (0.2 eV and 25%, with differences under 50% off and 85% right in sign). Trends between faces are barely tested. No measured case had a halogen, a precursor or a large ligand, or was on Mo or a compound."], "this_network": {"fragments": 69, "steps": {"with a saddle": 111, "with no saddle on their lowest proposed path": 3, "with an estimated top": 8, "dropped, since a fragment of theirs falls apart by itself": 8, "left out for want of a value": 2}, "layers": 16, "left_out": ["AlCl* + H* → Al* + HCl*", "Mo(OH)Cl4* + H* → MoCl4* + H2O*"]}, "how_steps_are_given": "Each functional's list is the reaction energy and the barrier (electronic, in eV), and log10 of the rate constant per second at 200, 300 and 400 °C. All are for the bare face, and count from reactants that lie apart, so crowding changes them. A rate is the constant times each reactant's coverage, and a landing's is for one site at its dose's pressure. The bonds and the prefactor are rev-vdW-DF2's, and the prefactor goes with the electronic barrier at 300 °C. The lists of fastest steps rank only scissions, chosen transfers and desorption, and not additions or most other reverse steps, which may be faster.", "cycle": {"simulation": "rev-vdW-DF2's at 300 °C", "outcome": "self-limited growth, with solid C favoured", "its mean cycle's balance for each Mo atom, to two figures, without traces but with side reactions, which an endless supply of gas can make huge": "2.1 MoOCl4(g) + 3 Al(CH3)3(g) → Mo(s) + 0.31 MoCl4(g) + 0.75 MoO2Cl2(g) + 1.4 Al(CH3)2Cl(g) + 0.63 Al(CH3)Cl2(g) + 0.95 AlCl3(g) + 0.56 CO(g) + 0.55 H2(g) + 4.4 CH3(g) + 0.56 CH4(g)", "doubt": "For its gases to leave at 300 °C, the model's crowding has to weaken their binding: Al(CH3)2Cl's by at least 1.0 eV, AlCl3's by at least 1.8 eV, MoO2Cl2's by at least 3.9 eV, Al(CH3)Cl2's by at least 1.3 eV and MoCl4's by at least 3.4 eV. On a real face they may stay, or react in another way.", "route": "One closed route along that cycle's net flows, for one unit of Mo. Others run beside it, so its net reaction needn't be the balance.", "net": {"reaction": "MoOCl4(g) + 4/3 Al(CH3)3(g) → Mo(s) + 4/3 AlCl3(g) + CO(g) + 5/6 H2(g) + 5/3 CH3(g) + 4/3 CH4(g)", "electronic energy, and free energy at 200, 300 and 400 °C with each gas at 1 bar, in eV": {"rev-vdW-DF2": [0.96, -1.61, -2.08, -2.53], "r²SCAN+rVV10": [0.6, -1.98, -2.44, -2.9], "optB88-vdW": [1.0, -1.58, -2.04, -2.5], "RPBE": [0.69, -1.88, -2.35, -2.8]}, "agreement": "The functionals agree on the sign at 300 °C, where they differ by up to 0.40 eV, or 18% of its mean size.", "by_other_methods": {"about": "Enthalpy at 298 K, partly from measurement. The gases and the solid's free atoms are in each method, in Gaussians, with rev-vdW-DF2's vibrations. The atoms condense by their elements' measured enthalpies of sublimation (CRC Handbook, 2000), and a compound forms from its elements in rev-vdW-DF2. It has no spin–orbit coupling, whose lowering of a heavy atom would put deposition further downhill. No rate or simulation uses it. Against the tabulated enthalpies of 12 reductions of gaseous halides and oxides by H₂, the mean absolute error was 0.46 eV (20% of the mean size) in ωB97M-V, 0.55 (23%) in ωB97M(2) and 0.35 (15%) in CCSD(T). So ωB97M-V missed our pass mark (0.5 eV and 15%). On the 26 reactions by which the slabs' methods were checked, the mean absolute error was 0.72 eV (21% of the mean size) in ωB97M-V, 0.85 (25%) in ωB97M(2) and 0.32 (9.4%) in CCSD(T). On the 3 that burn ligands, the mean absolute error was 1.68 eV (2.7% of the mean size) in ωB97M-V, 1.68 (2.7%) in ωB97M(2) and 0.32 (2.1%) in CCSD(T) (on the 1 that gave a value). No scored case had Rh or Ir.", "enthalpy_at_25_°C_eV": {"CCSD(T)": -1.48, "ωB97M-V": -1.6, "ωB97M(2)": -0.79}}}, "doses": [{"dose": "MoOCl4", "sum": "MoOCl4(g) + 4/3 Al* + 1/2 C2* → Mo(s) + 4/3 AlCl3(g) + CO(g)", "steps": [{"step": "MoOCl4(g) → MoOCl* + 3 Cl*", "note": "No minimum was found for MoOCl4*, whose pieces stand for it.", "rev-vdW-DF2": [-9.1, 0.0, 3.7, 3.7, 3.6], "r²SCAN+rVV10": [-10.07, 0.0, 3.7, 3.7, 3.6], "optB88-vdW": [-9.05, 0.0, 3.7, 3.7, 3.6], "RPBE": [-7.23, 0.0, 3.7, 3.7, 3.6]}, {"step": "MoOCl* → MoO* + Cl*", "rev-vdW-DF2": [0.07, 0.33, 9.3, 10.0, 10.4], "r²SCAN+rVV10": [0.07, 0.37, 8.9, 9.6, 10.1], "optB88-vdW": [0.07, 0.34, 9.3, 9.9, 10.3], "RPBE": [-0.01, 0.3, 9.7, 10.2, 10.6], "bonds_at_the_saddle": "Mo–Cl 3.17 Å", "log10_prefactor": 12.8}, {"step": "MoO* → Mo(s) + O*, as at a kink, with no saddle by assumption", "reaction_energy_eV": {"rev-vdW-DF2": -0.01, "r²SCAN+rVV10": -0.02, "optB88-vdW": 0.01, "RPBE": 0.3}}, {"step": "C2* + O* → CCO*", "times": "1/2", "rev-vdW-DF2": [1.1, 1.76, -5.7, -2.5, -0.2], "r²SCAN+rVV10": [1.18, 1.82, -6.4, -3.0, -0.7], "optB88-vdW": [1.12, 1.76, -5.7, -2.5, -0.2], "RPBE": [0.87, 1.62, -4.3, -1.2, 0.9], "bonds_at_the_saddle": "C–O 1.70 Å", "log10_prefactor": 13.0}, {"step": "CCO* → CO* + C*", "times": "1/2", "rev-vdW-DF2": [0.58, 0.72, 5.8, 7.1, 8.0], "r²SCAN+rVV10": [0.63, 0.75, 5.5, 6.9, 7.8], "optB88-vdW": [0.54, 0.69, 6.2, 7.4, 8.3], "RPBE": [0.52, 0.65, 6.6, 7.7, 8.6], "bonds_at_the_saddle": "C–C 2.15 Å", "log10_prefactor": 13.5}, {"step": "Al* + Cl* → AlCl*", "times": "4/3", "rev-vdW-DF2": [0.36, 0.47, 7.3, 8.2, 8.8], "r²SCAN+rVV10": [0.46, 0.62, 5.8, 6.9, 7.7], "optB88-vdW": [0.36, 0.45, 7.6, 8.4, 9.0], "RPBE": [0.25, 0.33, 8.9, 9.5, 9.9], "bonds_at_the_saddle": "Al–Cl 3.05 Å", "log10_prefactor": 12.4}, {"step": "AlCl* + Cl* → AlCl2*", "times": "4/3", "rev-vdW-DF2": [0.28, 0.44, 7.5, 8.4, 9.0], "r²SCAN+rVV10": [0.34, 0.54, 6.5, 7.5, 8.2], "optB88-vdW": [0.27, 0.41, 7.9, 8.7, 9.2], "RPBE": [0.21, 0.33, 8.7, 9.4, 9.8], "bonds_at_the_saddle": "Al–Cl 3.71 Å", "log10_prefactor": 12.3}, {"step": "AlCl2* + Cl* → AlCl3*, with no saddle by assumption", "times": "4/3", "note": "Many starts of AlCl3* fell apart as they relaxed on the learned potential PET-MAD, so the simulation lets it split and rejoin with no saddle, beside any path that has one. DFT didn't test that.", "reaction_energy_eV": {"rev-vdW-DF2": 0.19, "r²SCAN+rVV10": 0.22, "optB88-vdW": 0.19, "RPBE": 0.15}}, {"step": "AlCl3* → AlCl3(g)", "times": "4/3", "rev-vdW-DF2": [3.92, 3.92, -24.2, -17.1, -12.1], "r²SCAN+rVV10": [4.36, 4.36, -28.8, -20.9, -15.4], "optB88-vdW": [3.83, 3.83, -23.2, -16.2, -11.4], "RPBE": [2.86, 2.86, -12.9, -7.7, -4.2], "log10_prefactor": 17.4}, {"step": "C* + O* → CO*", "times": "1/2", "rev-vdW-DF2": [0.9, 1.55, -2.9, -0.1, 1.9], "r²SCAN+rVV10": [0.99, 1.65, -4.0, -1.0, 1.2], "optB88-vdW": [0.9, 1.55, -3.0, -0.1, 1.9], "RPBE": [0.62, 1.44, -1.8, 0.8, 2.7], "bonds_at_the_saddle": "C–O 1.76 Å", "log10_prefactor": 13.5}, {"step": "CO* → CO(g)", "rev-vdW-DF2": [2.03, 2.03, -5.0, -1.3, 1.3], "r²SCAN+rVV10": [2.18, 2.18, -6.6, -2.6, 0.1], "optB88-vdW": [1.92, 1.92, -3.8, -0.3, 2.1], "RPBE": [1.42, 1.42, 1.5, 4.0, 5.8], "log10_prefactor": 16.6}]}, {"dose": "Al(CH3)3", "sum": "4/3 Al(CH3)3(g) → 4/3 Al* + 5/6 H2(g) + 5/3 CH3(g) + 4/3 CH4(g) + 1/2 C2*", "steps": [{"step": "Al(CH3)3(g) → Al(CH3)3*", "times": "4/3", "rev-vdW-DF2": [-3.1, 0.0, 5.0, 4.9, 4.9], "r²SCAN+rVV10": [-3.61, 0.0, 5.0, 4.9, 4.9], "optB88-vdW": [-2.94, 0.0, 5.0, 4.9, 4.9], "RPBE": [-1.87, 0.0, 5.0, 4.9, 4.9]}, {"step": "Al(CH3)3* → Al(CH3)2* + CH3*", "times": "4/3", "rev-vdW-DF2": [0.03, 0.44, 8.3, 9.0, 9.6], "r²SCAN+rVV10": [0.02, 0.44, 8.3, 9.0, 9.6], "optB88-vdW": [0.05, 0.47, 8.0, 8.8, 9.4], "RPBE": [0.05, 0.52, 7.4, 8.3, 9.0], "bonds_at_the_saddle": "Al–C 2.61 Å", "log10_prefactor": 12.9}, {"step": "Al(CH3)2* → Al(CH3)* + CH3*", "times": "4/3", "rev-vdW-DF2": [-0.05, 0.37, 8.7, 9.4, 9.8], "r²SCAN+rVV10": [-0.08, 0.36, 8.8, 9.5, 9.9], "optB88-vdW": [-0.03, 0.39, 8.5, 9.2, 9.7], "RPBE": [0.02, 0.46, 7.8, 8.6, 9.2], "bonds_at_the_saddle": "Al–C 2.45 Å", "log10_prefactor": 12.6}, {"step": "CH3* → CH2* + H*", "rev-vdW-DF2": [-0.08, 0.7, 6.7, 7.8, 8.6], "r²SCAN+rVV10": [-0.08, 0.77, 6.0, 7.2, 8.1], "optB88-vdW": [-0.07, 0.77, 6.0, 7.2, 8.0], "RPBE": [-0.05, 0.77, 6.0, 7.2, 8.0], "bonds_at_the_saddle": "C–H 1.61 Å", "log10_prefactor": 13.9}, {"step": "CH2* → CH* + H*", "rev-vdW-DF2": [-0.5, 0.27, 11.2, 11.4, 11.6], "r²SCAN+rVV10": [-0.56, 0.26, 11.2, 11.5, 11.7], "optB88-vdW": [-0.43, 0.41, 9.7, 10.2, 10.6], "RPBE": [-0.35, 0.43, 9.4, 10.0, 10.4], "bonds_at_the_saddle": "C–H 1.43 Å", "log10_prefactor": 13.8}, {"step": "CH3* → CH3(g)", "times": "5/3", "rev-vdW-DF2": [2.44, 2.44, -8.8, -4.5, -1.4], "r²SCAN+rVV10": [2.43, 2.43, -8.7, -4.4, -1.3], "optB88-vdW": [2.38, 2.38, -8.2, -3.9, -1.0], "RPBE": [1.88, 1.88, -2.9, 0.5, 2.8], "log10_prefactor": 17.0}, {"step": "CH* → C* + H*", "rev-vdW-DF2": [0.03, 0.78, 6.3, 7.5, 8.4], "r²SCAN+rVV10": [-0.04, 0.78, 6.2, 7.5, 8.4], "optB88-vdW": [0.02, 0.84, 5.6, 7.0, 7.9], "RPBE": [0.0, 0.78, 6.3, 7.5, 8.4], "bonds_at_the_saddle": "C–H 1.49 Å", "log10_prefactor": 14.4}, {"step": "Al(CH3)* + H* → Al* + CH4*", "times": "4/3", "rev-vdW-DF2": [0.15, 0.81, 4.4, 6.0, 7.1], "r²SCAN+rVV10": [0.24, 0.94, 3.1, 4.9, 6.1], "optB88-vdW": [0.12, 0.82, 4.4, 5.9, 7.0], "RPBE": [0.0, 0.78, 4.8, 6.3, 7.3], "bonds_at_the_saddle": "Al–C 3.67 Å, C–H 1.57 Å", "log10_prefactor": 13.1}, {"step": "CH4* → CH4(g)", "times": "4/3", "rev-vdW-DF2": [0.18, 0.18, 11.3, 11.5, 11.6], "r²SCAN+rVV10": [0.27, 0.27, 10.4, 10.7, 10.9], "optB88-vdW": [0.2, 0.2, 11.1, 11.3, 11.4], "RPBE": [-0.12, 0.0, 13.0, 13.1, 13.1], "log10_prefactor": 13.1}, {"step": "2 C* → C2*", "times": "1/2", "rev-vdW-DF2": [-0.78, 1.27, -0.8, 1.6, 3.3], "r²SCAN+rVV10": [-0.82, 1.28, -0.8, 1.6, 3.2], "optB88-vdW": [-0.76, 1.18, 0.2, 2.4, 4.0], "RPBE": [-0.76, 1.16, 0.5, 2.6, 4.2], "bonds_at_the_saddle": "C–C 3.21 Å", "log10_prefactor": 12.8}, {"step": "2 H* → H2*", "times": "5/6", "rev-vdW-DF2": [0.9, 1.0, 2.9, 4.7, 6.0], "r²SCAN+rVV10": [1.05, 1.12, 1.6, 3.7, 5.1], "optB88-vdW": [0.91, 1.03, 2.6, 4.5, 5.8], "RPBE": [0.9, 1.0, 2.9, 4.7, 6.0], "bonds_at_the_saddle": "H–H 1.21 Å", "log10_prefactor": 13.5}, {"step": "H2* → H2(g)", "times": "5/6", "rev-vdW-DF2": [0.22, 0.22, 12.4, 12.7, 12.9], "r²SCAN+rVV10": [0.3, 0.3, 11.6, 12.0, 12.3], "optB88-vdW": [0.19, 0.19, 12.8, 13.0, 13.1], "RPBE": [0.03, 0.03, 13.0, 13.1, 13.1], "log10_prefactor": 14.7}]}]}, "competing_reactions": {"fastest_steps_of_each_reactant_and_ligand": {"Al(CH3)3*": [{"step": "Al(CH3)3* → Al(CH3)2* + CH3*", "values": "as above"}, {"step": "Al(CH3)3* → Al(CH3)3(g)", "rev-vdW-DF2": [3.1, 3.1, -13.4, -7.7, -3.8], "r²SCAN+rVV10": [3.61, 3.61, -18.8, -12.2, -7.6], "optB88-vdW": [2.94, 2.94, -11.6, -6.3, -2.5], "RPBE": [1.87, 1.87, -0.2, 3.1, 5.5], "log10_prefactor": 19.6}], "CH3*": [{"step": "CH3* → CH2* + H*", "values": "as above"}, {"step": "CH3* + O* → CH2* + OH*", "rev-vdW-DF2": [0.54, 1.06, 2.6, 4.4, 5.6], "r²SCAN+rVV10": [0.56, 1.12, 1.9, 3.8, 5.1], "optB88-vdW": [0.54, 1.12, 2.0, 3.9, 5.2], "RPBE": [0.34, 0.98, 3.5, 5.1, 6.2], "bonds_at_the_saddle": "C–H 1.47 Å, H–O 1.28 Å", "log10_prefactor": 13.7}, {"step": "CH3* → CH3(g)", "values": "as above"}]}, "the_precursor_alone": {"about": "One dose and purge of the precursor on the clean face at 400 °C, in rev-vdW-DF2's simulation.", "gases_given_off_less_taken_up_per_nm2": {"MoOCl4(g)": -40, "MoCl4(g)": 26, "MoO2Cl2(g)": 18, "MoOCl3(g)": 3.3, "Cl2(g)": 0.011}, "left_on_each_nm2": {"Cl*": 2.2, "MoCl3*": 2.2, "Mo*": 0.97}, "doubt": "For its gases to leave at 400 °C, the model's crowding has to weaken their binding: MoCl4's by at least 3.0 eV, MoO2Cl2's by at least 3.5 eV and MoOCl3's by at least 4.7 eV. On a real face they may stay, or react in another way.", "one_of_its_routes": "1/4 Mo(s) + MoOCl4(g) → 3/4 MoCl4(g) + 1/2 MoO2Cl2(g)", "steps": [{"step": "MoOCl4(g) → MoOCl* + 3 Cl*", "values": "as above"}, {"step": "MoOCl* + Cl* → MoOCl2*", "rev-vdW-DF2": [0.14, 0.41, 7.7, 8.5, 9.0], "r²SCAN+rVV10": [0.17, 0.49, 6.9, 7.8, 8.5], "optB88-vdW": [0.15, 0.43, 7.5, 8.3, 8.9], "RPBE": [0.1, 0.35, 8.4, 9.0, 9.5], "bonds_at_the_saddle": "Mo–Cl 2.92 Å", "log10_prefactor": 12.1}, {"step": "MoOCl2* → MoCl2* + O*", "times": "1/2", "rev-vdW-DF2": [0.01, 0.66, 6.3, 7.6, 8.4], "r²SCAN+rVV10": [0.04, 0.78, 5.0, 6.5, 7.5], "optB88-vdW": [0.02, 0.62, 6.8, 8.0, 8.8], "RPBE": [0.08, 0.35, 9.6, 10.3, 10.7], "bonds_at_the_saddle": "Mo–O 3.52 Å", "log10_prefactor": 13.4}, {"step": "MoOCl2* + O* → MoO2Cl2*", "times": "1/2", "rev-vdW-DF2": [0.16, 0.72, 5.1, 6.4, 7.3], "r²SCAN+rVV10": [0.16, 0.8, 4.3, 5.7, 6.8], "optB88-vdW": [0.18, 0.69, 5.4, 6.7, 7.6], "RPBE": [0.22, 0.6, 6.4, 7.5, 8.3], "bonds_at_the_saddle": "Mo–O 2.74 Å", "log10_prefactor": 12.8}, {"step": "MoO2Cl2* → MoO2Cl2(g)", "times": "1/2", "rev-vdW-DF2": [6.17, 6.17, -46.4, -35.1, -27.2], "r²SCAN+rVV10": [6.83, 6.83, -53.4, -40.9, -32.1], "optB88-vdW": [6.05, 6.05, -45.2, -34.1, -26.3], "RPBE": [4.25, 4.25, -26.0, -18.3, -12.8], "log10_prefactor": 19.1}, {"step": "MoCl2* + 2 Cl* → MoCl4*, with no saddle by assumption", "times": "3/4", "note": "Many starts of MoCl4* fell apart as they relaxed on the learned potential PET-MAD, so the simulation lets it split and rejoin with no saddle, beside any path that has one. DFT didn't test that.", "reaction_energy_eV": {"rev-vdW-DF2": 2.3, "r²SCAN+rVV10": 2.51, "optB88-vdW": 2.18, "RPBE": 2.43}}, {"step": "MoCl4* → MoCl4(g)", "times": "3/4", "rev-vdW-DF2": [5.66, 5.66, -41.3, -31.0, -23.8], "r²SCAN+rVV10": [5.83, 5.83, -43.1, -32.5, -25.1], "optB88-vdW": [5.66, 5.66, -41.3, -31.0, -23.8], "RPBE": [3.8, 3.8, -21.5, -14.7, -9.9], "log10_prefactor": 18.7}, {"step": "Mo(s) → Mo*", "times": "1/4", "reaction_energy_eV": {"rev-vdW-DF2": 0.21, "r²SCAN+rVV10": 0.24, "optB88-vdW": 0.19, "RPBE": 0.17}}, {"step": "Mo* + Cl* → MoCl*", "times": "1/4", "rev-vdW-DF2": [-0.15, 0.24, 9.7, 10.1, 10.4], "r²SCAN+rVV10": [-0.15, 0.26, 9.4, 9.9, 10.3], "optB88-vdW": [-0.14, 0.25, 9.5, 10.0, 10.3], "RPBE": [-0.24, 0.27, 9.3, 9.8, 10.2], "bonds_at_the_saddle": "Mo–Cl 3.20 Å", "log10_prefactor": 12.2}, {"step": "MoCl* + Cl* → MoCl2*", "times": "1/4", "rev-vdW-DF2": [0.03, 0.26, 9.4, 9.9, 10.3], "r²SCAN+rVV10": [0.07, 0.3, 9.0, 9.5, 9.9], "optB88-vdW": [0.03, 0.27, 9.3, 9.8, 10.2], "RPBE": [-0.03, 0.3, 9.0, 9.5, 9.9], "bonds_at_the_saddle": "Mo–Cl 3.09 Å", "log10_prefactor": 12.2}]}, "by_thermodynamics": {"about": "Each reactant's most favourable overall reaction by itself or with the film, whatever its rate, among the calculated solids and this network's gases, by rev-vdW-DF2's free energy at 300 °C.", "MoOCl4": {"reaction": "3/2 Mo(s) + MoOCl4(g) → 2 MoCl2(s) + 1/2 MoO2(s)", "electronic energy, and free energy at 200, 300 and 400 °C with each gas at 1 bar, in eV": {"rev-vdW-DF2": [-2.94, -1.76, -1.53, -1.3], "r²SCAN+rVV10": [-3.42, -2.24, -2.01, -1.78], "optB88-vdW": [-3.24, -2.06, -1.83, -1.6], "RPBE": [-1.34, -0.16, 0.08, 0.31]}, "agreement": "The functionals disagree on the sign at 300 °C, where they differ by up to 2.09 eV, or 153% of its mean size."}, "Al(CH3)3": {"reaction": "9 Mo(s) + Al(CH3)3(g) → Mo3Al(s) + 3 Mo2C(s) + 9/2 H2(g)", "electronic energy, and free energy at 200, 300 and 400 °C with each gas at 1 bar, in eV": {"rev-vdW-DF2": [-1.52, -3.78, -4.08, -4.39], "r²SCAN+rVV10": [-1.05, -3.31, -3.6, -3.91], "optB88-vdW": [-1.21, -3.47, -3.77, -4.08], "RPBE": [-0.38, -2.64, -2.94, -3.25]}, "agreement": "The functionals agree on the sign at 300 °C, where they differ by up to 1.14 eV, or 32% of its mean size."}}, "decomposition_in_the_gas": {"method": "Single points in Gaussian bases in our DFT code, on PBE0-D3(BJ) structures, for the single steps that a search with the learned potential OrbMol-v2 found likeliest. Saddles have transition-state theory's rates, and bonds that break without one a ceiling, from rejoining at every collision. The rates are for 10 Pa of the vapour in 100 Pa of N2, and are forward ones alone, so less is lost where the products rejoin. Surfaces, chains and routes of several steps aren't counted, and can be far faster. Against 5 measured rates of silanes' and aluminium alkyls' eliminations at high pressure, the rates were off by a mean factor of 18.1 in ωB97M-V, 19.8 in PBE0-D3(BJ) and 86.0 in r²SCAN-D4. As free-energy barriers, in ωB97M-V, 8 differences between them of over 0.2 eV (0.68 on average) were 29% off, and 100% had the right sign. So ωB97M-V missed our pass mark (tenfold, with differences under 50% off and 85% right in sign). No transition metal's rate was checked, nor the slowing at low pressure. These rates aren't in the simulation.", "MoOCl4": {"fastest_at_400_°C": "MoOCl4 → MoOCl3 + Cl", "log10 of a ceiling on the calculated channels' forward rate per second at 200, 300 and 400 °C": {"ωB97M-V": [-3.8, -0.9, 1.0], "PBE0-D3(BJ)": [-5.6, -2.3, -0.1], "r²SCAN-D4": [-8.2, -4.3, -1.8], "ωB97M(2)": [-5.7, -2.4, -0.2], "CCSD(T)": [-4.7, -1.6, 0.4]}}, "Al(CH3)3": {"fastest_at_400_°C": "Al(CH3)3 → Al(CH3)2 + CH3", "log10 of a ceiling on the calculated channels' forward rate per second at 200, 300 and 400 °C": {"ωB97M-V": [-21.6, -14.8, -9.9], "PBE0-D3(BJ)": [-18.9, -12.6, -8.1], "r²SCAN-D4": [-17.6, -11.4, -7.1], "ωB97M(2)": [-21.1, -14.3, -9.6], "CCSD(T)": [-20.3, -13.7, -9.0]}}}}, "simulated_growth": {"about": "Simulated every 25 °C. Growth is the metal's atoms a nm² in the last cycle, and counts from 0.15. It's unlimited, as in chemical vapour deposition, if it's over 30 or if a dose of the precursor by itself still deposits over a quarter as much after 200 to 1,900 s of it, on the shared steps, which lack any traps or routes that this cycle's add. That deposit may then still be changing, by tenfold or more. What one reactant deposits otherwise is named at about that share, and etching is a net loss of the metal. Such rates assume an endless supply of gas. Self-limited growth needn't be saturated, since the cycle may clear the residues that stop a reactant by itself. A window is where growth is self-limited, the metal's share of the deposit is within 9 at.% of the film's, the precursor doesn't go on depositing with its residues, and no foreign solid is named. One is named only if it's favoured at the end of every dose (in unlimited growth, of the precursor's), among the elements and the incomplete set of compounds, nearly all binary, that were calculated. The face also has to hold over one atom a nm² of each of its foreign elements, even if only in whole ligands, so a solid may be favoured within a window too. Of several, the one that gains most for each of its atoms is named, though another may be more stable. Where the cycles swing, and no solid passes that test in all of them, one that passes it in over half of them is named. All four functionals put every checked deposition from a halide, a carbonyl or RuO4 too far uphill, by about half of its enthalpy's mean size, so a lack of growth, or etching, may be false even where they agree.", "doubt": "At 200 and 300 °C in rev-vdW-DF2; 225 to 275 and 325 °C in r²SCAN+rVV10; 200 °C in optB88-vdW; 125 to 150 and 200 to 275 °C in RPBE the cycles don't settle, but swing, and their mean is given. Such swings need the model's uniform layer, and may not be real. In rev-vdW-DF2 at 50 to 125 °C the cycles leave over 1.5 units of adsorbed oxide on each nm². Its crowding is from DFT's layers, which from 5 or 6 units a nm² are two storeys of linked oxide, so a real face may go on oxidising. Those curves are unsure among O*, and any oxyhalides keep their footprints. ", "rev-vdW-DF2": {"outcomes": {"50 to 175 °C": "no growth of Mo, with solid C favoured", "200 to 425 °C": "self-limited growth, with solid C favoured", "450 °C": "etching", "475 to 600 °C": "etching; the co-reactant by itself, from the clean face, goes on depositing its own metal", "625 to 650 °C": "the cycles deposit an excess of the co-reactant's metal, with solid C favoured; the co-reactant by itself, from the clean face, goes on depositing its own metal"}, "°C": [100, 150, 200, 250, 300, 350, 400], "Mo in a cycle": [0, 0, 0.26, 1.5, 5.5, 10, 11], "Mo from the precursor alone": [0, 0, 0, 0, -0.023, -2.9, -9.8], "still_changing_in_the_last_cycle": "75 and 625 to 650 °C", "where_the_layer_swings_from_cycle_to_cycle_so_that_the_last_ones'_mean_is_given": "200 and 300 °C", "at_175_°C_where_the_cycles_give_no_growth": {"left_on_each_nm2": {"C2*": 6.6, "AlCl3*": 3.4, "Mo*": 0.17}, "most_limiting_step": "AlCl* + Cl* → AlCl2*, in the dose and purge of MoOCl4. Its barrier on the bare face is 0.44 eV. Made ten times faster both ways, it raises the growth a few cycles later from 0.00044 to 0.0027, the most of 33 tried that pile up no residue. Over the last 20 of 200 more cycles the mean growth is 0.0055 with that haste, and 0.0011 without."}}, "r²SCAN+rVV10": {"outcomes": {"50 to 200 °C": "no growth of Mo, with solid C favoured", "225 to 250 °C": "self-limited growth, with solid C favoured", "275 to 300 °C": "self-limited growth, with solid Al2O3 favoured", "325 to 425 °C": "self-limited growth, with solid C favoured", "450 °C": "etching, with solid C favoured; the co-reactant by itself, from the clean face, goes on depositing its own metal", "475 to 650 °C": "etching; the co-reactant by itself, from the clean face, goes on depositing its own metal"}, "°C": [100, 150, 200, 250, 300, 350, 400], "Mo in a cycle": [0.0097, 0.0053, 0.021, 0.88, 3.9, 13, 12], "Mo from the precursor alone": [0, 0, 0, 0, 0, -0.024, -3.1], "atoms from Al(CH3)3 alone, in one dose after a long exposure of the clean face": [0, 0, 0, 0, 0.0075, 0.052, 0.34], "where_the_layer_swings_from_cycle_to_cycle_so_that_the_last_ones'_mean_is_given": "225 to 275 and 325 °C", "at_200_°C_where_the_cycles_give_no_growth": {"left_on_each_nm2": {"C2*": 4.2, "AlCl3*": 3.6, "MoO2*": 3.2, "Al*": 3.1}, "most_limiting_step": "The face is still slowly filling with O, of which the doses remove less than they bring."}}, "optB88-vdW": {"outcomes": {"50 to 175 °C": "no growth of Mo, with solid C favoured", "200 to 400 °C": "self-limited growth, with solid C favoured", "425 °C": "etching, with solid C favoured", "450 to 650 °C": "etching; the co-reactant by itself, from the clean face, goes on depositing its own metal"}, "°C": [100, 150, 200, 250, 300, 350, 400], "Mo in a cycle": [0, 0.0077, 0.25, 3.6, 7.1, 8.1, 1.8], "Mo from the precursor alone": [0, 0, 0, 0, -0.074, -2.9, -28], "still_changing_in_the_last_cycle": "175 °C", "earlier_cycles_that_did_grow_where_the_last_doesn't,_if_ten_or_more": {"175 °C": 42}, "where_the_layer_swings_from_cycle_to_cycle_so_that_the_last_ones'_mean_is_given": "200 °C", "at_175_°C_where_the_cycles_give_no_growth": {"left_on_each_nm2": {"C2*": 6.8, "Al(CH3)3*": 2.3, "AlO*": 0.99, "MoO2*": 0.91}, "most_limiting_step": "The face is still slowly filling with O, of which the doses remove less than they bring."}}, "RPBE": {"outcomes": {"50 to 125 °C": "no growth of Mo, with solid C favoured", "150 °C": "self-limited growth, with solid C favoured", "175 to 200 °C": "no growth of Mo, with solid C favoured", "225 to 375 °C": "self-limited growth, with solid C favoured", "400 to 500 °C": "etching, with solid C favoured", "525 to 575 °C": "no growth of Mo, with solid C favoured", "600 to 650 °C": "no growth of Mo, with solid C favoured; the co-reactant by itself, from the clean face, goes on depositing its own metal"}, "°C": [100, 150, 200, 250, 300, 350, 400], "Mo in a cycle": [0.041, 0.16, 0.032, 1.8, 7.5, 8.9, -3.6], "Mo from the precursor alone": [0, -0.11, -2.3, -7.5, -95, -990, -5100], "still_changing_in_the_last_cycle": "75, 400, 525 to 550 and 600 to 650 °C", "earlier_cycles_that_did_grow_where_the_last_doesn't,_if_ten_or_more": {"100 °C": 17, "175 °C": 12}, "where_the_layer_swings_from_cycle_to_cycle_so_that_the_last_ones'_mean_is_given": "125 to 150 and 200 to 275 °C", "at_125_°C_where_the_cycles_give_no_growth": {"left_on_each_nm2": {"C2*": 4.7, "AlO*": 3.2, "C*": 1.6, "Al(CH3)3*": 0.96}}}, "rev-vdW-DF2, if every adsorbate crowds every other": {"50 to 300 °C": "no growth of Mo, with solid MoCl2 favoured", "325 to 375 °C": "etching, with solid C favoured", "400 to 425 °C": "etching, with solid MoC favoured", "450 to 650 °C": "etching"}, "rev-vdW-DF2, if a metal atom can join or leave the film with one halogen, as at a kink": {"50 to 200 °C": "no growth of Mo, with solid C favoured", "225 to 350 °C": "self-limited growth, with solid C favoured", "375 to 400 °C": "etching, with solid C favoured", "425 to 450 °C": "etching", "475 to 600 °C": "etching; the co-reactant by itself, from the clean face, goes on depositing its own metal", "625 to 650 °C": "the cycles deposit an excess of the co-reactant's metal, with solid C favoured; the co-reactant by itself, from the clean face, goes on depositing its own metal"}}, "one_simulated_cycle": {"about": "The mean of the last 26 of the 100 cycles, which swing, of rev-vdW-DF2's simulation at 300 °C, on each nm². Only the largest amounts are given.", "doses": [{"dose": "MoOCl4", "gases_given_off_less_taken_up": {"MoOCl4(g)": -11, "AlCl3(g)": 5.2, "MoO2Cl2(g)": 4.1, "CO(g)": 3.1, "Al(CH3)Cl2(g)": 2.2, "MoCl4(g)": 1.7, "CH3(g)": 1.2}, "left_after_its_purge": {"C2*": 4.9, "Al*": 2.9, "AlCl3*": 2.4, "Cl*": 2.3, "AlO*": 1.4, "Mo*": 0.52}}, {"dose": "Al(CH3)3", "gases_given_off_less_taken_up": {"CH3(g)": 23, "Al(CH3)3(g)": -16, "Al(CH3)2Cl(g)": 6.9, "H2(g)": 3.0, "CH4(g)": 3.0, "Al(CH3)Cl2(g)": 1.3, "HCl(g)": 0.12}, "left_after_its_purge": {"Al*": 8.5, "C2*": 6.4, "Al(CH3)*": 4.9, "AlO*": 1.4, "Mo*": 0.52}}]}, "simulated_window_up_to_400_°C": {"rev-vdW-DF2": "none", "r²SCAN+rVV10": "none", "optB88-vdW": "none", "RPBE": "none", "agreement": "No functional has one.", "rev-vdW-DF2, if every adsorbate crowds every other": "none", "rev-vdW-DF2, if the steps whose tops weren't found have no barrier": "none", "rev-vdW-DF2, if a metal atom can join or leave the film with one halogen, as at a kink": "none", "self-limited growth, without the window's other conditions": {"rev-vdW-DF2": "200 to 400 °C", "r²SCAN+rVV10": "225 to 400 °C", "optB88-vdW": "200 to 400 °C", "RPBE": "150 and 225 to 375 °C"}}}